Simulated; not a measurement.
{"formula": "UBN", "space_group": "Cmcm", "property": "relaxed structure and formation energy", "method": {"name": "r²SCAN", "program": "dft", "known_error": "On compounds of Pa to Cm in our tests, with or without rVV10, it missed over 50 measured formation enthalpies by 0.07 to 0.08 eV per atom and 147 volumes by 2.2% on average."}, "notes": ["A learned potential took the relaxation's first steps, and DFT finished it. No distortion of lower symmetry was looked for, except any that an order of spins or orbitals brings, so the crystal may be unstable against one.", "The values with spin–orbit coupling rest on a further run, with no atom moved and the spins started along c. All the others leave it out. With Pa to Cm we haven't tested the coupling's effect on the formation energy, which can differ much between functionals.", "The hull is built from a list of measured and predicted phases of these elements, in the same method. Most of those were relaxed by a learned potential and then loosely by DFT, which in a few left the potential's cell as it was.", "In our tests the cohesive energies of Th to Cm missed by up to 1 eV per atom.", "The formation energy is relative to α-U, α-rhombohedral B and N₂ molecules.", "Our list of phases has no other structure of this formula, so none was compared.", "A partly filled 5f shell has several states in r²SCAN, and a calculation can end in one that is up to 0.1 eV per atom above the lowest, with another gap and another ranking of the magnetic orders. In our tests, r²SCAN's volumes for metals with moments on uranium ran from 4% too small to 7% too large. In our tests against measurement, r²SCAN bound U₂N₃ too strongly, by 0.12 to 0.15 eV per atom, though it had UN's formation energy right.", "The moments on uranium are the spins alone, without the orbital moment, which opposes the spin and is usually as large or larger. The real moments on uranium, and their order, may be quite different, and in many such metals they vanish.", "Uranium has no stable isotope, so this crystal is radioactive.", "r²SCAN can give a metal moments that are too large, or that the real one lacks, and can choose the wrong order."], "caution": "Some of these results are doubtful; see the notes after them.", "structure": {"cell": {"a": 3.697, "b": 11.782, "c": 3.281}, "sites": [["U", "4c", 0, 0.1363, 0.25], ["B", "4c", 0, 0.4641, 0.25], ["N", "4c", 0, 0.3362, 0.25]], "relaxed_in": "r²SCAN", "before_relaxation": {"source": "a measured one from the Crystallography Open Database", "space_group": "Cmcm", "cell": {"a": 3.585, "b": 11.827, "c": 3.325}, "sites": [["U", "4c", 0, 0.1386, 0.25], ["B", "4c", 0, 0.4624, 0.25], ["N", "4c", 0, 0.3357, 0.25]]}}, "values": {"formation_energy_eV_per_atom": -1.223, "energy_above_hull_meV_per_atom": 0, "cohesive_energy_eV_per_atom": 6.7, "band_gap_eV": 0.0, "states_at_fermi_level_per_eV_per_atom": 0.28, "unenhanced_sommerfeld_coefficient_mJ_per_K2_per_mol_of_atoms": 0.66, "density_g_per_cm3": 12.22, "volume_Å3_per_atom": 11.91, "magnetic_order": "antiferromagnetic", "kind_of_order_is_decided_in_this_method": true, "net_moment_μB_per_formula_unit": 0.0, "formation_energy_with_spin_orbit_eV_per_atom": -1.244, "band_gap_with_spin_orbit_eV": 0.0, "states_at_fermi_level_with_spin_orbit_per_eV_per_atom": 0.35, "dimensions_of_bonding": 3, "is_polar": false, "nearest_neighbours_Å": {"B–N": 1.51, "U–N": 2.36}, "neighbours": {"U": "5 N (1 at 2.36 and 4 at 2.49 Å), 6 B at 2.74 Å and 10 U at 3.28 to 3.70 Å", "B": "1 N at 1.51 Å, 2 B at 1.85 Å and 6 U at 2.74 Å", "N": "1 B at 1.51 Å and 5 U (1 at 2.36 and 4 at 2.49 Å)"}, "lowest_mixture_of_other_formulas": [{"formula": "U2N3", "space_group": "Ia-3", "share_of_atoms": 0.556, "formation_energy_eV_per_atom": -1.669, "structure_is_from": "the Materials Project"}, {"formula": "UB4", "space_group": "P4/mbm", "share_of_atoms": 0.278, "formation_energy_eV_per_atom": -0.564, "structure_is_from": "the Materials Project"}, {"formula": "UB2", "space_group": "P6/mmm", "share_of_atoms": 0.167, "formation_energy_eV_per_atom": -0.597, "structure_is_from": "the Materials Project"}], "energy_above_that_mixture_meV_per_atom": -39}, "measured": ["Measured at an unlisted temperature: a = 3.585 Å, b = 11.827 Å and c = 3.325 Å (AIP Conference Proceedings, page 414, 1991; COD 1511244). The relaxed volume is 1.4% larger. In the measured cell, the relaxed fractional coordinates put every atom within 0.03 Å of its measured place.", "Measured: density 12.39 g/cm³ (orthorhombic, X-ray density from lattice parameters, X-ray diffraction).", "Measured: volume 11.75 Å³/atom (diffraction)."], "notes_on_the_results": {"notes": ["The states at the Fermi level are averaged over about 0.1 eV. Its bands overlap so little that this average may be what gives it most of them, so they and the Sommerfeld coefficient are only rough.", "The relaxed crystal is itself among the listed phases, one from the Materials Project, and the Materials Project or the COD lists a sample in its space group.", "It has no gap, as the valence and conduction bands overlap, by at least 0.19 eV. DFT can miss strong correlation in the 5f bands of uranium, so the real states at the Fermi level may be quite different.", "With spin–orbit coupling it has no gap, as the valence and conduction bands overlap by at least 0.07 eV. Without it there is none, as they overlap by at least 0.19 eV. The two overlaps come from different k-points, so a change in them needn't all be the coupling's."]}, "run_times": {"relaxation_and_ground_state": ["r²SCAN single point, 7 runs (6 atoms): from 9 s (648 k-points, light settings) to 75 s (1,188 k-points, spin-polarised) on 4 vCPUs (AMD EPYC), summing to 4.4 min.", "r²SCAN single point, 9 runs (12 atoms, spin-polarised): from 18 s to 2.6 min (both of those: 336 k-points, light settings) on 16 vCPUs (AMD EPYC), summing to 6.8 min.", "r²SCAN relaxation, 3 runs (spin-polarised): from 58 s (6 atoms, 576 k-points, 8 steps) to 1.8 min (12 atoms, 300 k-points, 9 steps) on 16 vCPUs (AMD EPYC), summing to 4.3 min.", "r²SCAN single point with band energies, 3 runs (12 atoms, 600 k-points, spin-polarised): from 36 s (bands at 30 k-points) to 63 s (bands at 421 k-points) on 16 vCPUs (AMD EPYC), summing to 2.3 min.", "r²SCAN single point with density of states (12 atoms, 120 k-points, 960-point k-mesh for the density of states, spin-polarised): 22 s on 16 vCPUs (AMD EPYC).", "r²SCAN+SOC single point with density of states (12 atoms, 120 k-points, 960-point k-mesh for the density of states): 3.6 min on 16 vCPUs (AMD EPYC).", "r²SCAN+SOC single point with band energies (12 atoms, 120 k-points, bands at 16 k-points): 1.8 min on 16 vCPUs (AMD EPYC).", "Together these used 5.4 vCPU-hours."]}}